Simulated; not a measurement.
{"formula": "Ti2In5", "space_group": "P4/mbm", "property": "pair of antisites", "of": {"defect": "In and Ti on each other's sites", "charge": 0}, "method": {"name": "r²SCAN supercell, relaxed in a fixed cell", "program": "dft", "known_error": "It wasn't checked against measurement; in seven tests a larger cell changed it by up to 0.34 eV, and may change it by more where the two atoms aren't neighbours or leave their sites."}, "notes": ["An element's sites are numbered in the order in which the structure lists them.", "The remaining notes are on the crystal's structure and ground state.", "r²SCAN can give a metal moments that are too large, or that the real one lacks, and can choose the wrong order."], "structure": {"cell": {"a": 10.026, "c": 3.004}, "sites": [["Ti", "4g", 0.1798, 0.6798, 0], ["In", "2c", 0, 0.5, 0.5], ["In", "8j", 0.064, 0.207, 0.5]], "relaxed_in": "r²SCAN", "starting_structure": "a measured one from the Crystallography Open Database"}, "values": {"energy_to_exchange_two_nearby_atoms_eV": null}, "ground_state": {"method": "r²SCAN", "program": "dft", "energy_above_hull_meV_per_atom": 0, "magnetic_order": "antiferromagnetic"}, "notes_on_the_results": {"notes": ["Its energy isn't settled. It changes the moments of atoms over 5.2 Å away by up to 0.4 μB, so the supercell has left the crystal's magnetic state. In a supercell of 56 atoms that repeats every 11.7 Å, the calculation gave 2.09 eV for the exchange of In1–Ti (2.96 Å). The cell's net moment changed by 4.79 μB. A lone swap's energy in this crystal may be very different, so nothing here counts as a value. A learned potential (PET-OMat) gave DFT its first guess."]}, "run_times": {"this_property": ["The learned potential PET-OMat, relaxations of a supercell with an antisite pair (56 atoms, 3 defect positions): 39 s on 16 vCPUs (AMD EPYC).", "r²SCAN relaxation in a fixed cell, 6 runs (56 atoms, 3×3×3 k-mesh, spin-polarised): from 19 min (4 steps) to 36 min (5 steps) on 16 vCPUs (AMD EPYC), summing to 2.5 h.", "r²SCAN single point, 4 runs (spin-polarised): from 63 s (14 atoms, 500 k-points) to 25 min (56 atoms, 3×3×3 k-mesh) on 16 vCPUs, summing to 47 min.", "r²SCAN single point (14 atoms, 108 k-points, spin-polarised): 50 s on 4 vCPUs (AMD EPYC).", "r²SCAN single point, 3 runs (56 atoms, 5×5×5 k-mesh, spin-polarised): 19 to 42 min each on 32 vCPUs (AMD EPYC), summing to 1.7 h.", "Together these used 108 vCPU-hours.", "Its runs, timed or not, include those on the perfect crystal."]}}